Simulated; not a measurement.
{"formula": "YOF", "space_group": "P4/nmm", "property": "point defect", "of": {"defect": "interstitial H"}, "method": {"name": "HSE06 supercell at one k-point, with the atoms held where r²SCAN left them after a search in PBEsol, and corrected for its size", "program": "VASP 6.6.1, with our DFT code for the band gap and the permittivities, and pydefect 0.10.1 for the correction", "known_error": "Hydrogen's levels were 0.09 eV from measured ones on average in eight semiconductors, though in wide gaps it came out deep where a shallow state is also seen."}, "notes": ["Charges from +1 to −1 were calculated, in a supercell of 60 atoms whose images lie 10.2 Å apart. There, at one mean-value k-point, away from Γ, VASP relaxed ten defect structures with PBEsol, and then, with r²SCAN, the best at each charge that the defect held. A relaxation stops, often at its first step in the second functional, once it is predicted to gain under 4 meV more in the first or 8 meV in the second, and that gain is counted. One that runs out of steps may have up to 50 meV left. The size correction (after Kumagai and Oba) uses a static permittivity of 9.2 to 15.8 by axis.", "Only its likeliest places were calculated, so a lower one may have been missed. Only the nearest neighbours are listed, so longer bonds may be left out.", "The remaining notes are on the crystal's structure and ground state.", "A real form can lie above another if it is made at high pressure or temperature. DFT can also misrank two forms, as r²SCAN puts rutile above anatase, and hcp Co above bcc.", "The gap in r²SCAN is typically 20 to 30% too narrow, by our tests."], "caution": "Some of these results are doubtful; see the notes after them.", "structure": {"origin_choice": 2, "cell": {"a": 3.833, "c": 5.45}, "sites": [["Y", "2c", 0.25, 0.25, 0.2113], ["O", "2a", 0.75, 0.25, 0], ["F", "2b", 0.75, 0.25, 0.5]], "relaxed_in": "r²SCAN", "starting_structure": "a calculated one from the Materials Project"}, "values": {"host_band_gap_eV": 6.64, "stable_charges": [1, -1], "transition_levels": [{"charges": "+1/-1", "above_valence_band_eV": 3.63, "below_conduction_band_eV": 3.0}]}, "ground_state": {"method": "r²SCAN", "program": "our DFT code", "energy_above_hull_meV_per_atom": 17, "magnetic_order": "none"}, "notes_on_the_results": {"notes": ["VASP then ran HSE06 on three of the defect's structures and on the perfect cell, with the atoms held. Those are the states that were stable in r²SCAN or might become so, and the hybrid hasn't tested any other charge. The valence-band top is the perfect cell's highest level, moved by r²SCAN's step from its k-point to the true top, and the gap of 6.6 eV is HSE06's by our DFT code.", "As the Fermi level rises through the gap, the defect's charge goes from +1 to −1. (+1/−1) lies 3.63 eV above the valence-band top and 3.00 eV below the conduction-band bottom. It takes more than one electron at once (negative U), and there the charge 0 lies 1.04 eV higher.", "Counting from the valence-band top, the study from r²SCAN's energies, in the same gap, has (+1/−1) at 3.53 eV.", "At a charge of +1, it has 1 O at 0.98 Å. At a charge of −1, it has 4 F at 2.38 Å, 5 Y at 2.40 to 2.68 Å and 4 O at 2.69 Å.", "HSE06 often makes so wide a gap too narrow, by a few tenths of an eV or, in the widest, by over 2 eV, so levels may lie further from one edge or both than is given, and one just inside the true gap may be missed.", "The remaining notes are on the crystal's structure and ground state.", "The crystal lies 17 meV per atom above another structure of this formula, a measured one (COD 2106385) in space group R-3m."]}, "run_times": {"this_property": ["Our DFT code, r²SCAN single point (6 atoms, 108 k-points): 4 s on 4 vCPUs (AMD EPYC).", "Our DFT code, HSE06 single point with band energies (6 atoms, 64 k-points, bands at 4 k-points): 15 s on 16 vCPUs (AMD EPYC).", "Our DFT code, r²SCAN single point with band energies (6 atoms, 216 k-points, bands at 4 k-points): 5 s on 4 vCPUs (AMD EPYC).", "Our DFT code, r²SCAN DFPT Γ-point phonons, permittivity and Born charges with their ground state (6 atoms, 108 k-points, 108-point k-mesh for the density and further k-points of its own for the field's response): 17 s on 4 vCPUs (AMD EPYC).", "pydefect, finite-size charge corrections, 12 runs: 2 s each on 4 vCPUs, summing to 24 s.", "Its runs, timed or not, include those on the perfect crystal, and the semilocal search for the defect's structures."]}}